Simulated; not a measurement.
{"reaction": "[Sn(H₂O)₅]²⁺ + H₃SiO₄⁻ ⇌ [Sn(H₃SiO₄)(H₂O)₃]⁺ + 2 H₂O", "what": "Binding of H₃SiO₄⁻, to give Sn(II) with 1 × silicate, at a net charge of +1", "ligand": {"name": "silicate", "as_a_neutral_molecule": "H₄SiO₄", "SMILES_without_its_movable_protons,_and_with_its_donors_numbered": "[O-:1][Si]([O-:2])([O-:3])[O-:4]"}, "about": "An equilibrium in water at 25 °C and infinite dilution, of the sort that decides what wet etches, cleans and polishes dissolve and keep in solution. A complex here has one central atom, and is given in its lowest form found, with whatever number of bound waters that has. Ions and ligands are crossed to fill series, so many of these species would really precipitate, polymerise or react further, or form too slowly to be seen, and none of that is considered.", "series": ["Binding of H₃SiO₄⁻, to give M(II) with 1 × silicate, at a net charge of +1", "Binding of L, with a charge of −1, to give Sn(II) with 1 × L, at a net charge of +1", "Binding of H₃SiO₄⁻, to give Sn(II) with n × silicate, at a net charge of +2 − n"], "method": {"solvent": "There are two models of the water, both inside a continuum. The fuller one gives each solute 12 explicit outer waters, beyond any that are bound to its centre. The other has no outer waters. The continuum has no hydrogen bonds, and hydrates small or highly charged ions too weakly, so without outer waters a reaction that neutralises charge is often too favourable by many powers of ten.", "structures": "The learned potential OrbMol-v2, with a cheap continuum and corrections from DFT, searched the number of bound waters, the donors, the protons' places, the shape and the conformation. The lowest forms were then relaxed in B3LYP-D4 by PySCF, in C-PCM water with SMD's radii, with def2-SVP on H to F, def2-TZVP on heavier atoms (less the main groups' f functions), and diffuse functions on N, chalcogens and halogens. They were ranked by their free energy in ωB97M-V, the main method, less 8 kJ/mol for each bound water, which is our estimate of its gain from outer waters. The lowest was given outer waters, as were any close second and any likely form with one or two more bound waters, which may last only among outer ones. The lowest of those was then taken, by that method and the potential's vibrations, or by DFT's own where those were in doubt. It's used in every method. The model with no outer waters uses the form from which that cluster was begun, which needn't be its own lowest. Except under its clusters, a species is described below as it is with no outer waters.", "outer_waters": "The learned potential searched about 250 arrangements of the outer waters on that form, and B3LYP-D4 relaxed the whole of the likeliest cluster in which the solute keeps its protons and ligands. Its vibrations are from one-sided differences of DFT's forces, less the potential's estimate of their anharmonic error. A solute X has the chemical potential of X(H₂O)₁₂, less that of (H₂O)₁₂ at a twelfth of the liquid's concentration. One minimum so stands for the liquid's many arrangements. Bound waters may come off as it relaxes, which leaves more than 12 outer ones, and those further ones are subtracted at water's own chemical potential. The solute's conformation isn't searched again among the waters, so it may keep an inner hydrogen bond that they would really open. A free ligand, or an ion with only water's ligands, usually has the mean of two or three independent searches. Any CCSD(T) value with outer waters is ωB97M-V's, plus what CCSD(T) changes in the reaction without them, in which each proton is for this counted as H₃O⁺ less H₂O. There is none if a species has another form among the waters.", "free_energies": "All methods share the terms for nuclear motion: a rigid rotor with B3LYP-D4's unscaled harmonic vibrations, from differences of its forces, with Grimme's free-rotor entropy for modes under about 100 cm⁻¹. Small imaginary wavenumbers, which waters' nearly free turns often give, count as real. The terms include the spin's multiplicity and the symmetry number, which for a complex and its clusters is that of its donors on the nearest ideal polyhedron, halved if it's chiral and its ligand isn't. A linear complex has the whole molecule's, if that is larger. Other forms, conformers and orbital degeneracy aren't counted. Solutes are at 1 mol/L, and water is the pure liquid.", "further_searches": "The outer waters of [Sn(H₂O)₅]²⁺ were searched three more times than usual, since its first result was in doubt, and it has the mean of the clusters that are given below.", "energies": "Final energies are single points by PySCF, in the def2-TZVPD basis with density fitting, in SMD's continuum of water at 25 °C, with SMD18's radii for Br and I and at least 2 Å for each metal. Elements past Kr have def2's scalar-relativistic core potentials, and there is no other relativity, no spin–orbit coupling and no counterpoise correction. The second continuum is C-PCM, with 1.2 times the van der Waals radii (1.32 Å for H, and at least 2.4 Å for metals) and no surface tensions. The values in a vacuum are on the same structures. There most ions with two or more negative charges don't bind their last electrons, which only the basis holds in. CCSD(T) is a composite estimate of its basis limit in a vacuum, with ωB97M-V's solvation energy added: Hartree–Fock in quadruple zeta, MP2's correlation extrapolated from triple and quadruple zeta (both by PySCF), and Psi4's DLPNO-CCSD(T) less its local MP2 in triple zeta, with its normal cut-offs, but for a tight one on pairs and looser ones on triples. The bases are jun-cc-pV(n+d)Z for H, B to F and Al to Cl, cc-pwCVnZ for the d block, and aug-cc-pwCVnZ less its highest diffuse shell for the heavier p block, with core potentials from Cu on. The d block's outer cores and the heavier p block's d shells are correlated, and other cores are frozen. On 14 small reactions of ours, the local approximation was 0.014 eV (0.6% of their mean size) from canonical CCSD(T) on average, and at most 0.04 eV (3%), and bound every complex a little too weakly.", "water": "With outer waters, a water molecule's chemical potential is the step from (H₂O)₁₂ to (H₂O)₁₃, by the means of about 16 searches of each. Without them, it's that of one molecule in the continuum, at 55.34 mol/L.", "properties": "Charges, spins and Wiberg's bond orders are of ωB97M-V's orbitals in SMD, in intrinsic atomic orbitals that are built on the free atoms' Hartree–Fock orbitals. The frontier levels are that calculation's too, where the lowest empty one is often a diffuse state, and the dipole is about the centre of mass.", "tests": "Of 464 species that were searched again with twice the starts, 13 came out over 14 kJ/mol lower with outer waters, which is 2.5 powers of ten in a constant, and 13 as much higher. The largest fall was 25 kJ/mol. Of 925 searches of outer waters on ions that had several, 1 ended over 25 kJ/mol above their middle one, or the lower of two. Such a stray is left out, but wouldn't be noticed in a complex with a ligand, which nearly always has only one. In 189 reactions with no outer waters, ωB97M-V/def2-QZVPPD was 2.9 kJ/mol from the main method on average (4.2% of their free energies' mean size). In 189 reactions with no outer waters, ωB97M-V by Psi4 was 0.9 kJ/mol from the main method on average (1.3% of their free energies' mean size).", "runs": "The runs below include those on rival forms, whose warnings needn't apply to the forms that are used."}, "results": [{"model": "with 12 outer waters", "equation": "[Sn(H₂O)₅]²⁺ + H₃SiO₄⁻ ⇌ [Sn(H₃SiO₄)(H₂O)₃]⁺ + 2 H₂O", "known_error": "Against 553 binding constants that were measured, or follow from measured constants, ωB97M-V's values with 12 outer waters were 2.5 powers of ten off on average (50% of their mean size), with a mean error of +1.8. The other methods' average misses were: PBE0-D3(BJ) 3.3, r²SCAN-D4 2.9, CCSD(T) 2.5 (on 131). Between like-charged cases that differ only in the ion or the ligand, the 2741 changes were off by 67% of their measured mean size, and 92% of the 1754 of a power of ten or more had the right sign. Within one oxidation state, the 2708 changes were off by 67% of their measured mean size, and 92% of the 1736 of a power of ten or more had the right sign. The check of ωB97M-V, whose marks were 2 powers of ten, 50% and 85%, was missed. For the 270 with a ligand that we class, like this one, as binding by one donor, the mean error was +0.3, with a standard deviation of 1.9. For the 137 with this case's charges, the mean error was +1.3, with a standard deviation of 2.0. For the 15 with this ion, the mean error was +0.1, with a standard deviation of 3.9. For the 5 with this ligand, the mean error was −0.6, with a standard deviation of 1.7.", "scatter": "Independent searches of one solute's outer waters scatter by about 6 kJ/mol, which here is a standard deviation of about 1.3 in the value.", "log₁₀ K of binding": {"ωB97M-V": 8.5, "PBE0-D3(BJ)": 8.6, "r²SCAN-D4": 7.3}, "agreement": "The 3 methods agree in sign, and span 1.3, or 15% of ωB97M-V's value. They share the structures and the model of the water, whose errors aren't in that spread."}, {"model": "with no outer waters", "equation": "[Sn(H₂O)₅]²⁺ + H₃SiO₄⁻ ⇌ [Sn(H₃SiO₄)(H₂O)₄]⁺ + H₂O", "known_error": "Against 553 binding constants that were measured, or follow from measured constants, ωB97M-V's values with no outer waters were 9.3 powers of ten off on average (185% of their mean size), with a mean error of +9.3. The other methods' average misses were: PBE0-D3(BJ) 10.0, r²SCAN-D4 10.1, LC-ωPBE-D3(BJ) 10.4, CCSD(T) 9.1 (on 188). Between like-charged cases that differ only in the ion or the ligand, the 2741 changes were off by 121% of their measured mean size, and 93% of the 1754 of a power of ten or more had the right sign. Within one oxidation state, the 2708 changes were off by 120% of their measured mean size, and 93% of the 1736 of a power of ten or more had the right sign. The check of ωB97M-V, whose marks were 2 powers of ten, 50% and 85%, was missed. For the 270 with a ligand that we class, like this one, as binding by one donor, the mean error was +6.9, with a standard deviation of 5.1. For the 137 with this case's charges, the mean error was +7.7, with a standard deviation of 4.2. For the 15 with this ion, the mean error was +10.8, with a standard deviation of 7.8. For the 5 with this ligand, the mean error was +8.7, with a standard deviation of 4.0.", "log₁₀ K of binding": {"ωB97M-V": 15.6, "PBE0-D3(BJ)": 16.2, "r²SCAN-D4": 16.0, "LC-ωPBE-D3(BJ)": 16.6, "CCSD(T)": 16.9}, "agreement": "The 5 methods agree in sign, and span 1.3, or 8% of ωB97M-V's value. They share the structures and the model of the water, whose errors aren't in that spread.", "in_another_continuum": {"ωB97M-V in C-PCM": 24.2}}], "free_energy's_parts_kJ_per_mol": {"ωB97M-V energy in a vacuum": -961.0, "ωB97M-V SMD solvation": 848.6, "B3LYP-D4 nuclear motion, with spin and symmetry": 23.5, "total with no outer waters": -88.9, "ωB97M-V change to the model with outer waters": 40.1, "total with 12 outer waters": -48.7}, "species": [{"species": "[Sn(H₂O)₅]²⁺", "spin": "singlet", "coordination_number": 5, "shape": "irregular, and nearest to square pyramidal", "bonds_to_the_centre": [{"donor": "H₂O", "B3LYP-D4_lengths_Å": [2.319, 2.481, 2.482, 2.491, 2.507], "ωB97M-V_bond_orders": [0.33, 0.26, 0.25, 0.25, 0.25]}], "ωB97M-V_charges_e": {"Sn": 1.26, "H₂O, on average": 0.15}, "most_positive_proton": {"on": "O", "ωB97M-V_charge_e": 0.44, "B3LYP-D4_bond_length_Å": 0.973}, "ωB97M-V_levels_eV": {"highest filled": -10.221, "lowest empty": 0.489}, "ωB97M-V_dipole_D": 5.11, "ωB97M-V_SMD_solvation_energy_kJ_per_mol": -917.5, "CCSD_T1_diagnostic": 0.0118, "B3LYP-D4_zero_point_energy_kJ_per_mol": 315.7, "symmetry_number": 4, "searched": {"relaxations by the learned potential": 264, "constitutions ranked by DFT": 10, "forms that DFT began to relax": 6}, "other_forms": [{"form": "[Sn(H₂O)₆]²⁺", "spin": "singlet", "shape": "pentagonal pyramidal", "donors": {"H₂O": 6}, "free_energy_above_it_with_no_outer_waters_kJ_per_mol": {"ωB97M-V": 6.6, "PBE0-D3(BJ)": 8.4, "r²SCAN-D4": 5.4, "LC-ωPBE-D3(BJ)": 10.0}}, {"form": "[Sn(H₂O)₄]²⁺", "spin": "singlet", "shape": "seesaw", "donors": {"H₂O": 4}, "free_energy_above_it_with_no_outer_waters_kJ_per_mol": {"ωB97M-V": 3.4, "PBE0-D3(BJ)": 4.0, "r²SCAN-D4": 6.8, "LC-ωPBE-D3(BJ)": -0.4}}], "forms_compared_with_outer_waters": {"about": "Each is from its own search, and as DFT left it. Their free energies are by ωB97M-V and the learned potential's vibrations, and are unsure by about 10 kJ/mol. ", "forms": [{"form": "[Sn(H₂O)₅]²⁺", "spin": "singlet", "shape": "square pyramidal", "donors": {"H₂O": 5}, "free_energy_kJ_per_mol": 0}, {"form": "[Sn(H₂O)₆]²⁺", "spin": "singlet", "shape": "pentagonal pyramidal", "donors": {"H₂O": 6}}]}, "its_clusters_with_outer_waters": [{"hydrogen_bonds_given_to_the_outer_waters": 8, "hydrogen_bonds_taken_from_them": 2, "ωB97M-V_charge_on_them_e": 0.56, "B3LYP-D4_bonds_to_the_centre_Å": {"H₂O": [2.218, 2.295, 2.387, 2.653, 2.821]}, "ωB97M-V_chemical_potential_less_that_with_no_outer_waters_kJ_per_mol": -32.2}, {"hydrogen_bonds_given_to_the_outer_waters": 9, "hydrogen_bonds_taken_from_them": 3, "ωB97M-V_charge_on_them_e": 0.55, "B3LYP-D4_bonds_to_the_centre_Å": {"H₂O": [2.281, 2.332, 2.442, 2.587, 2.758]}, "ωB97M-V_chemical_potential_less_that_with_no_outer_waters_kJ_per_mol": -6.0}, {"hydrogen_bonds_given_to_the_outer_waters": 9, "hydrogen_bonds_taken_from_them": 2, "ωB97M-V_charge_on_them_e": 0.58, "B3LYP-D4_bonds_to_the_centre_Å": {"H₂O": [2.224, 2.322, 2.39, 2.698, 2.752]}, "ωB97M-V_chemical_potential_less_that_with_no_outer_waters_kJ_per_mol": -17.1}, {"hydrogen_bonds_given_to_the_outer_waters": 10, "hydrogen_bonds_taken_from_them": 2, "ωB97M-V_charge_on_them_e": 0.6, "B3LYP-D4_bonds_to_the_centre_Å": {"H₂O": [2.259, 2.321, 2.441, 2.565, 2.777]}, "ωB97M-V_chemical_potential_less_that_with_no_outer_waters_kJ_per_mol": -20.9}, {"hydrogen_bonds_given_to_the_outer_waters": 10, "hydrogen_bonds_taken_from_them": 2, "ωB97M-V_charge_on_them_e": 0.63, "B3LYP-D4_bonds_to_the_centre_Å": {"H₂O": [2.229, 2.364, 2.514, 2.525, 2.742]}, "ωB97M-V_chemical_potential_less_that_with_no_outer_waters_kJ_per_mol": -21.6}]}, {"species": "H₃SiO₄⁻", "spin": "singlet", "the_ligands'_movable_protons_are_on": {"O": 3}, "most_positive_proton": {"on": "O", "ωB97M-V_charge_e": 0.409, "B3LYP-D4_bond_length_Å": 0.968}, "ωB97M-V_most_negative_donor's_charge_e": -1.24, "ωB97M-V_levels_eV": {"highest filled": -9.673, "lowest empty": 0.75}, "ωB97M-V_dipole_D": 2.56, "ωB97M-V_SMD_solvation_energy_kJ_per_mol": -328.1, "CCSD_T1_diagnostic": 0.0133, "B3LYP-D4_zero_point_energy_kJ_per_mol": 118.1, "symmetry_number": 3, "searched": {"relaxations by the learned potential": 176, "constitutions ranked by DFT": 1, "forms that DFT began to relax": 5}, "its_clusters_with_outer_waters": [{"hydrogen_bonds_given_to_the_outer_waters": 3, "hydrogen_bonds_taken_from_them": 6, "ωB97M-V_charge_on_them_e": -0.26, "ωB97M-V_chemical_potential_less_that_with_no_outer_waters_kJ_per_mol": -28.3}, {"hydrogen_bonds_given_to_the_outer_waters": 3, "hydrogen_bonds_taken_from_them": 6, "ωB97M-V_charge_on_them_e": -0.26, "ωB97M-V_chemical_potential_less_that_with_no_outer_waters_kJ_per_mol": -24.0}, {"hydrogen_bonds_given_to_the_outer_waters": 3, "hydrogen_bonds_taken_from_them": 6, "ωB97M-V_charge_on_them_e": -0.25, "ωB97M-V_chemical_potential_less_that_with_no_outer_waters_kJ_per_mol": -29.5}]}, {"species": "[Sn(H₃SiO₄)(H₂O)₄]⁺", "spin": "singlet", "coordination_number": 5, "shape": "irregular, and nearest to square pyramidal", "opposite_each_other": ["H₂O and H₂O"], "bonds_to_the_centre": [{"donor": "O of H₃SiO₄", "B3LYP-D4_lengths_Å": [2.11], "ωB97M-V_bond_orders": [0.56]}, {"donor": "H₂O", "B3LYP-D4_lengths_Å": [2.34, 2.431, 2.738, 2.886], "ωB97M-V_bond_orders": [0.33, 0.27, 0.15, 0.11]}], "ωB97M-V_charges_e": {"Sn": 1.18, "H₃SiO₄": -0.64, "H₂O, on average": 0.12}, "the_ligands'_movable_protons_are_on": {"O": 3}, "most_positive_proton": {"on": "O", "ωB97M-V_charge_e": 0.432, "B3LYP-D4_bond_length_Å": 0.972}, "ωB97M-V_levels_eV": {"highest filled": -9.8, "lowest empty": 0.534}, "ωB97M-V_dipole_D": 13.26, "ωB97M-V_SMD_solvation_energy_kJ_per_mol": -366.3, "CCSD_T1_diagnostic": 0.0126, "B3LYP-D4_zero_point_energy_kJ_per_mol": 377.0, "symmetry_number": 1, "searched": {"relaxations by the learned potential": 660, "constitutions ranked by DFT": 41, "forms that DFT began to relax": 14}, "other_forms": [{"form": "[Sn(H₃SiO₄)(H₂O)₃]⁺", "spin": "singlet", "shape": "seesaw", "donors": {"O of H₃SiO₄": 1, "H₂O": 3}, "the_ligands'_movable_protons_are_on": {"O": 3}, "free_energy_above_it_with_no_outer_waters_kJ_per_mol": {"ωB97M-V": -11.9, "PBE0-D3(BJ)": -10.5, "r²SCAN-D4": -9.3, "LC-ωPBE-D3(BJ)": -14.0}}, {"form": "[Sn(H₃SiO₄)(H₂O)₂]⁺", "spin": "singlet", "shape": "trigonal pyramidal", "donors": {"O of H₃SiO₄": 1, "H₂O": 2}, "the_ligands'_movable_protons_are_on": {"O": 3}, "free_energy_above_it_with_no_outer_waters_kJ_per_mol": {"ωB97M-V": -10.0, "PBE0-D3(BJ)": -11.4, "r²SCAN-D4": -6.8, "LC-ωPBE-D3(BJ)": -15.3}}], "B3LYP-D4_harmonic_wavenumbers_cm⁻¹": "22 40 59 69 86 94 107 116 128 131 138 146 173 178 203 208 224 230 236 268 285 297 316 334 361 369 372 388 404 437 450 560 600 628 762 797 843 853 901 913 988 1039 1565 1567 1572 1586 3296 3566 3734 3748 3764 3782 3799 3814 3817 3827 3844", "B3LYP-D4_atoms_Å": "Sn 0.000 0.000 0.000; O -1.250 0.264 -1.679; Si -2.109 -0.718 -2.606; O -3.118 -1.524 -1.547; O -2.983 0.021 -3.781; O -1.206 -1.795 -3.455; O -1.531 1.681 0.858; O 0.520 -2.347 -1.311; O -1.702 -1.429 0.732; O 0.045 -0.248 2.875; H -3.651 -2.264 -1.877; H -3.676 0.644 -3.516; H -0.491 -2.181 -2.906; H -1.710 1.608 1.811; H -2.402 1.652 0.425; H 0.270 -3.120 -0.778; H 1.475 -2.441 -1.458; H -1.399 -2.285 1.078; H -2.331 -1.625 -0.013; H 0.612 0.448 3.242; H -0.822 -0.091 3.281", "its_clusters_with_outer_waters": [{"its_form_in_this_cluster": {"form": "[Sn(H₃SiO₄)(H₂O)₃]⁺", "spin": "singlet", "shape": "seesaw", "donors": {"O of H₃SiO₄": 1, "H₂O": 3}, "the_ligands'_movable_protons_are_on": {"O": 3}}, "hydrogen_bonds_given_to_the_outer_waters": 9, "hydrogen_bonds_taken_from_them": 4, "ωB97M-V_charge_on_them_e": 0.47, "B3LYP-D4_bonds_to_the_centre_Å": {"O of H₃SiO₄": [2.057], "H₂O": [2.301, 2.473, 2.592]}, "ωB97M-V_chemical_potential_less_that_with_no_outer_waters_kJ_per_mol": -15.8}], "the_first_cluster's_B3LYP-D4_atoms_Å": "Sn 0.000 0.000 0.000; O -1.279 -0.120 -1.607; Si -2.443 -0.865 -2.420; O -3.405 -1.781 -1.437; O -3.435 0.211 -3.164; O -1.829 -1.826 -3.607; O -1.888 1.179 1.078; O 1.126 -2.077 -1.066; O -1.107 -1.701 1.085; O -0.327 -1.369 3.621; H -3.235 -2.750 -1.337; H -3.914 0.849 -2.582; H -0.837 -1.827 -3.711; H -1.807 1.180 2.064; H -2.739 0.693 0.897; H 0.569 -2.859 -0.842; H 1.952 -2.177 -0.519; H -0.846 -1.701 2.047; H -0.917 -2.608 0.725; H -0.516 -2.024 4.310; H -0.888 -0.578 3.828; O -2.699 -4.377 -4.050; H -1.967 -4.878 -4.441; H -2.368 -3.446 -3.980; O 2.310 -0.933 2.781; H 1.400 -1.102 3.112; H 2.901 -1.034 3.561; O -1.958 0.781 3.789; H -1.957 1.464 4.476; H -2.893 0.449 3.720; O -4.243 -0.057 0.539; H -4.006 -0.805 -0.057; H -4.598 0.637 -0.062; O 3.251 -2.196 0.580; H 3.510 -3.096 0.828; H 2.898 -1.785 1.414; O -0.573 -4.024 -0.147; H -0.243 -4.799 0.331; H -1.414 -4.301 -0.595; O -2.525 3.347 -0.498; H -2.223 2.674 0.157; H -2.719 4.141 0.023; O -4.655 1.900 -1.376; H -5.428 2.435 -1.612; H -3.952 2.537 -1.084; O -4.443 -0.159 3.286; H -4.443 -0.183 2.300; H -4.586 -1.077 3.564; O 0.844 -1.791 -3.759; H 1.226 -2.553 -4.221; H 1.071 -1.921 -2.805; O 4.096 -1.204 4.905; H 4.080 -2.086 5.310; H 3.922 -0.597 5.642; O -2.921 -4.461 -1.375; H -2.869 -4.598 -2.359; H -3.595 -5.073 -1.042"}], "run_times": ["a search by a learned potential (OrbMol-v2, with a cheap continuum), with single points by B3LYP-D4 in C-PCM water in PySCF, 3 runs (3 to 19 atoms): 18 to 232 s each on 8 vCPUs (AMD EPYC).", "relaxation of the likeliest forms by B3LYP-D4 in C-PCM water, in PySCF, 6 runs (13 to 21 atoms): 118 to 557 s each on 8 vCPUs (AMD EPYC, Intel Xeon).", "a search by a learned potential (OrbMol-v2, with a cheap continuum), with single points and forces by B3LYP-D4 in C-PCM water in PySCF (19 atoms): 189 s on 8 vCPUs (AMD EPYC).", "relaxation of the likeliest forms by B3LYP-D4 in C-PCM water, in PySCF, 2 runs (3 to 8 atoms): 17 to 177 s each on 4 vCPUs (AMD EPYC).", "vibrations by B3LYP-D4 in C-PCM water, in PySCF, 3 runs (3 to 13 atoms): 5 to 442 s each on 4 vCPUs (AMD EPYC).", "def2-TZVPD single points in PySCF, in four functionals in SMD water, and in ωB97M-V also in C-PCM and a vacuum, 14 runs (3 to 21 atoms): 11 to 604 s each on 4 vCPUs (AMD EPYC, Intel Xeon).", "vibrations by B3LYP-D4 in C-PCM water, in PySCF, 6 runs (15 to 21 atoms): 187 to 455 s each on 16 vCPUs (AMD EPYC).", "a search of outer waters by a learned potential (OrbMol-v2, with a cheap continuum), 12 runs (44 to 57 atoms): 580 to 1,226 s each on 32 vCPUs (AMD EPYC, Intel Xeon).", "relaxation with outer waters by B3LYP-D4 in C-PCM water, in PySCF, 12 runs (44 to 57 atoms): 348 to 1,214 s each on 16 vCPUs (AMD EPYC, Intel Xeon).", "def2-TZVPD single points in PySCF, in three functionals in SMD water, 10 runs (44 to 55 atoms): 546 to 1,086 s each on 16 vCPUs (AMD EPYC, Intel Xeon).", "vibrations with outer waters by B3LYP-D4 in C-PCM water, in PySCF, 16 runs (44 to 57 atoms): 1,207 to 2,193 s each on 32 vCPUs (AMD EPYC, Intel Xeon).", "a search by a learned potential (OrbMol-v2, with a cheap continuum), with single points by B3LYP-D4 in C-PCM water in PySCF (21 atoms): 242 s on 16 vCPUs (AMD EPYC).", "a search by a learned potential (OrbMol-v2, with a cheap continuum), with single points and forces by B3LYP-D4 in C-PCM water in PySCF, 2 runs (21 atoms): 257 to 269 s each on 16 vCPUs (AMD EPYC, Intel Xeon).", "def2-TZVPD single points in PySCF, in three functionals in SMD water, 2 runs (54 to 57 atoms): 761 to 937 s each on 32 vCPUs (AMD EPYC)."]}